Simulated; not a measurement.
{"formula": "AgNbO3", "space_group": "Cmcm", "property": "Seebeck coefficient against doping and temperature", "of": {"carriers": "electrons"}, "method": {"name": "Boltzmann equation at a constant relaxation time, on r²SCAN's bands with spin–orbit coupling", "program": "The DFT code and BoltzTraP2 26.3.1"}, "notes": ["BoltzTraP2 interpolated the bands from 346 k-points that symmetry leaves distinct, and misses further points near the edges by about 2 meV.", "Each mass is that of one parabolic band with as many electrons and the same conductivity or Seebeck coefficient.", "The values without an axis are for grains of all orientations side by side.", "While one sign of carrier conducts, the coefficient depends on how the relaxation time changes with energy, and not on its length. The second set of values has scattering in proportion to the density of states, which in doped crystals missed measurements by more, nearly always falling short, and sometimes had the wrong sign.", "Doping only moves the Fermi level in the static crystal's bands, which is crude at 10²¹ per cm³. Phonon drag and polarons are left out, and whether the crystal can be so doped or so heated isn't calculated.", "The remaining notes are on the crystal's structure and ground state.", "A real form can lie above another if it is made at high pressure or temperature. DFT can also misrank two forms, as r²SCAN puts rutile above anatase, and hcp Co above bcc.", "r²SCAN puts Cu's and Ag's filled d levels too high, so such a compound's gap is typically 0.8 to 1.5 eV too narrow, and can close."], "caution": "Some of these results are doubtful; see the notes after them.", "values": {"net_doping_per_cm3": [1e+18, 1e+19, 1e+20, 1e+21], "seebeck_coefficient_microvolt_per_K": {"300 K": [-492, -301, -155, -63], "600 K": [-640, -443, -260, -110], "900 K": [-708, -512, -319, -144]}, "seebeck_coefficient_with_scattering_by_density_of_states_microvolt_per_K": {"300 K": [-402, -210, -58, -40], "600 K": [-521, -325, -150, -70], "900 K": [-604, -408, -222, -99]}, "seebeck_coefficient_by_axis_microvolt_per_K": {"a": {"300 K": [-632, -440, -248, -77], "600 K": [-723, -524, -322, -128], "900 K": [-756, -560, -360, -162]}, "b": {"300 K": [-476, -284, -136, -60], "600 K": [-620, -423, -243, -106], "900 K": [-694, -499, -307, -140]}, "c": {"300 K": [-490, -299, -149, -57], "600 K": [-630, -433, -249, -101], "900 K": [-696, -501, -308, -136]}}, "conductivity_over_relaxation_time_1e18_per_ohm_m_s": {"300 K": [0.062, 0.61, 5.8, 50], "600 K": [0.055, 0.55, 5.4, 48], "900 K": [0.051, 0.51, 5.0, 46]}, "conductivity_over_relaxation_time_by_axis_1e18_per_ohm_m_s": {"a": {"300 K": [0.011, 0.12, 2.0, 37], "600 K": [0.026, 0.26, 2.9, 37], "900 K": [0.032, 0.32, 3.3, 37]}, "b": {"300 K": [0.09, 0.89, 7.5, 53], "600 K": [0.069, 0.68, 6.4, 51], "900 K": [0.059, 0.58, 5.6, 49]}, "c": {"300 K": [0.084, 0.84, 7.9, 59], "600 K": [0.072, 0.71, 6.9, 56], "900 K": [0.063, 0.63, 6.1, 53]}}, "undoped_seebeck_coefficient_microvolt_per_K": {"900 K": -764}, "undoped_seebeck_coefficient_with_scattering_by_density_of_states_microvolt_per_K": {"900 K": -768}, "undoped_seebeck_coefficient_by_axis_microvolt_per_K": {"a": {"900 K": -800}, "b": {"900 K": -794}, "c": {"900 K": -719}}, "undoped_conductivity_over_relaxation_time_1e18_per_ohm_m_s": {"900 K": 0.0055}, "undoped_conductivity_over_relaxation_time_by_axis_1e18_per_ohm_m_s": {"a": {"900 K": 0.0034}, "b": {"900 K": 0.0061}, "c": {"900 K": 0.0068}}, "undoped_carriers_of_each_sign_per_cm3": {"900 K": 9.9e+16}, "fermi_level_above_the_conduction_band_bottom_eV": {"300 K": [-0.08, -0.01, 0.07, 0.23], "600 K": [-0.23, -0.11, 0.02, 0.21], "900 K": [-0.41, -0.23, -0.05, 0.19]}, "conductivity_mass_in_electron_masses": {"300 K": [0.46, 0.46, 0.49, 0.57], "600 K": [0.51, 0.51, 0.52, 0.59], "900 K": [0.55, 0.55, 0.56, 0.61]}, "seebeck_mass_in_electron_masses": {"300 K": [0.99, 1.0, 1.4, 2.1], "600 K": [1.6, 1.6, 1.7, 2.0], "900 K": [1.8, 1.8, 1.8, 1.9]}, "highest_power_factor_over_relaxation_time_1e10_W_per_m_K2_s": {"300 K": 22, "600 K": 60, "900 K": 96}, "doping_at_that_power_factor_per_cm3": {"300 K": 6e+20, "600 K": 7e+20, "900 K": 9e+20}, "seebeck_coefficient_at_that_power_factor_microvolt_per_K": {"300 K": -86, "600 K": -133, "900 K": -152}, "with_a_coefficient_of_at_least_100_microvolt_per_K": {"highest_power_factor_over_relaxation_time_1e10_W_per_m_K2_s": {"300 K": 21}, "doping_at_that_power_factor_per_cm3": {"300 K": 4e+20}, "seebeck_coefficient_at_that_power_factor_microvolt_per_K": {"300 K": -101}}, "gap_of_these_bands_eV": 1.35}, "structure": {"cell": {"a": 7.806, "b": 7.87, "c": 7.886}, "sites": [["Ag", "4c", 0, 0.0041, 0.25], ["Ag", "4c", 0, 0.5061, 0.25], ["Nb", "8d", 0.25, 0.25, 0], ["O", "8e", 0.209, 0, 0], ["O", "8f", 0, 0.2889, 0.0343], ["O", "8g", 0.2154, 0.7436, 0.25]], "relaxed_in": "r²SCAN", "starting_structure": "a calculated one from the Materials Project"}, "ground_state": {"method": "r²SCAN", "program": "dft", "energy_above_hull_meV_per_atom": 25, "magnetic_order": "none"}, "notes_on_the_results": {"notes": ["The bands have a gap of 1.35 eV, against a gap of 1.41 eV without spin–orbit coupling.", "Within 0.3 eV of their bottom, the conduction bands have minima at the zone-boundary point k = (0, 1, 0) (one valley), at the zone-boundary point k = (0, 1, 0) (one valley, 0.08 eV higher), at Γ (one valley, 0.10 eV higher), at Γ (one valley, 0.16 eV higher) and further off at other points. Here k is in the reciprocal axes of the conventional cell. Valleys with a barrier of under 15 meV between them count as one.", "The undoped values hang on the gap, and the coefficient above all on the assumption that electrons and holes have the same relaxation time. At 900 K they hold only for a perfect crystal, since a real one's defects can outnumber so few carriers. At 300 and 600 K the gap is too wide for the sums to give them.", "The highest power factor is sought among the dopings of 10¹⁷ to 10²¹ per cm³ that give the coefficient the carriers' own sign, and leave the Fermi level within 0.5 eV of the gap. At 300 K its coefficient is under 100 μV/K in size, so the carriers' own conduction of heat would leave a poor thermoelectric.", "The remaining notes are on the crystal's structure and ground state.", "The crystal lies 25 meV per atom above another structure of this formula, one built by analogy in space group C2/m.", "Another structure of this formula, a measured one (COD 1100916) in space group Pbcm, lies 9 meV per atom below the crystal."], "on_the_method": {"known_error": "In our only tests with gaps over 1 eV in r²SCAN, on three oxides and TiCoSb, whose gaps reach 2.2 eV, it fell short of all 14 measured coefficients, typically by a third."}}, "run_times": {"this_property": ["r²SCAN+SOC single point with band energies, 3 runs (20 atoms, 32 k-points): from 24 s (bands at 36 k-points) to 73 s (bands at 178 k-points) on 16 vCPUs (AMD EPYC), summing to 2.8 min.", "BoltzTraP2, band interpolation and Boltzmann transport (20 atoms, 18 bands, 346 irreducible k-points): 9 s on 4 vCPUs (AMD EPYC).", "BoltzTraP2, band interpolation and search for valleys (20 atoms, 18 bands, 346 irreducible k-points): 4 s on 4 vCPUs (AMD EPYC).", "Together these used 46 vCPU-minutes."]}}